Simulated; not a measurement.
{"formula": "C16H26Cl4N2O8Pt", "space_group": "P-1", "property": "relaxed structure and formation energy", "method": {"name": "r²SCAN+rVV10", "program": "dft", "known_error": "On molecular and organic crystals with hydrogen in our tests, none with a Hubbard U, it put 14 formation energies 0.1 eV per atom below their measured enthalpies, and made volumes 5% too small, on average. Its competing phases and elements may have used any of our builds. Put on one zero, their energies agreed within 0.13 meV per atom in nine of ten, but about one magnetic run in fifty ended in another state."}, "notes": ["The values with spin–orbit coupling rest on a further run, with no atom moved. All the others leave it out.", "The hull is built from a list of measured and predicted phases of these elements, in the same method. Most of those were relaxed by a learned potential and then loosely by DFT, which in a few left the potential's cell as it was.", "In our tests the cohesive energies of 22 transition metals missed by 0.4 eV per atom on average, and a compound carries its elements' errors in proportion.", "The formation energy leaves out zero-point energy, which matters with so much hydrogen, and in our tests those of compounds rich in N–H bonds lay 0.06 to 0.19 eV per atom below their measured enthalpies.", "The cohesive energy is relative to free atoms, and not to free molecules.", "An organic compound can lie far above the hull and still keep, since its bonds change only over high barriers.", "The groups are judged by their atoms' distances, and leave out bonds to metals.", "A label such as H1 counts that element's sites, in the structure's order.", "The formation energy is relative to N₂ molecules, H₂ molecules, fcc Pt, graphite, O₂ molecules and Cl₂ molecules.", "Our list of phases has no other structure of this formula, so none was compared.", "In a crystal of molecules, the gap in r²SCAN+rVV10 was typically 35 to 45% narrower than by G₀W₀ in our tests.", "With spin–orbit coupling a gap in r²SCAN+rVV10 is usually too narrow, so it needn't be nearer the real one than the gap without."], "structure": {"cell": {"a": 6.373, "b": 6.986, "c": 12.927, "alpha": 89.33, "beta": 88.08, "gamma": 70.91}, "sites": [["N", "2i", 0.4338, 0.3486, 0.1133], ["H", "2i", 0.0259, 1.0015, 0.6962], ["H", "2i", 0.0932, 0.3854, 0.4307], ["H", "2i", 0.1267, 0.3693, 0.1854], ["H", "2i", 0.1131, 0.4512, 0.0548], ["H", "2i", 0.1104, 0.8752, 0.5963], ["H", "2i", 0.162, 0.6079, 0.1531], ["H", "2i", 0.2768, 0.6221, 0.9533], ["H", "2i", 0.2772, 0.7729, 0.8004], ["H", "2i", 0.3188, 0.1816, 0.6638], ["H", "2i", 0.3831, 0.8999, 0.4764], ["H", "2i", 0.4571, 0.2143, 0.0739], ["H", "2i", 0.4694, 0.3928, 0.9014], ["H", "2i", 0.4898, 0.1617, 0.2444], ["Pt", "1a", 0, 0, 0], ["C", "2i", 0.1898, 0.4534, 0.1281], ["C", "2i", 0.2785, 0.6413, 0.442], ["C", "2i", 0.3235, 0.4764, 0.3685], ["C", "2i", 0.4098, 0.7707, 0.4261], ["C", "2i", 0.4298, 0.2688, 0.6496], ["C", "2i", 0.4516, 0.5277, 0.9469], ["C", "2i", 0.4553, 0.7149, 0.7839], ["C", "2i", 0.4853, 0.4507, 0.2931], ["O", "2i", 0.136, 0.6605, 0.5136], ["O", "2i", 0.1316, 0.9823, 0.6385], ["O", "2i", 0.208, 0.3482, 0.3745], ["O", "2i", 0.3899, 0.425, 0.7147], ["Cl", "2i", 0.1846, 0.9695, 0.1537], ["Cl", "2i", 0.2553, 0.1275, 0.9207]], "relaxed_in": "r²SCAN+rVV10", "before_relaxation": {"source": "a measured one from the Crystallography Open Database", "space_group": "P-1", "cell": {"a": 6.478, "b": 7.004, "c": 13.163, "alpha": 88.81, "beta": 87.03, "gamma": 71.93}, "sites": [["N", "2i", 0.4243, 0.3513, 0.1124], ["H", "2i", 0.062, 0.98, 0.694], ["H", "2i", 0.112, 0.377, 0.412], ["H", "2i", 0.1179, 0.371, 0.1649], ["H", "2i", 0.1222, 0.4841, 0.0612], ["H", "2i", 0.128, 0.895, 0.604], ["H", "2i", 0.1611, 0.5793, 0.1624], ["H", "2i", 0.3033, 0.6018, 0.9532], ["H", "2i", 0.3166, 0.7682, 0.7984], ["H", "2i", 0.3424, 0.1924, 0.6649], ["H", "2i", 0.4002, 0.8737, 0.4606], ["H", "2i", 0.441, 0.258, 0.083], ["H", "2i", 0.4719, 0.4039, 0.9103], ["H", "2i", 0.4767, 0.1756, 0.2405], ["Pt", "1a", 0, 0, 0], ["C", "2i", 0.1848, 0.4558, 0.1265], ["C", "2i", 0.2803, 0.6399, 0.4375], ["C", "2i", 0.3185, 0.4772, 0.3642], ["C", "2i", 0.4177, 0.7635, 0.4191], ["C", "2i", 0.4294, 0.2757, 0.6565], ["C", "2i", 0.4568, 0.5266, 0.947], ["C", "2i", 0.4731, 0.7161, 0.7869], ["C", "2i", 0.4744, 0.449, 0.2892], ["O", "2i", 0.1402, 0.6614, 0.5082], ["O", "2i", 0.144, 0.9749, 0.6423], ["O", "2i", 0.1971, 0.3523, 0.3716], ["O", "2i", 0.3953, 0.4312, 0.7216], ["Cl", "2i", 0.1748, 0.9701, 0.1511], ["Cl", "2i", 0.2576, 0.1255, 0.9224]]}}, "values": {"formation_energy_eV_per_atom": -0.439, "energy_above_hull_meV_per_atom": 223, "cohesive_energy_eV_per_atom": 4.44, "band_gap_eV": 2.58, "gap_is_direct": true, "least_direct_gap_eV": 2.58, "density_g_per_cm3": 2.17, "volume_Å3_per_atom": 9.54, "magnetic_order": "none", "formation_energy_with_spin_orbit_eV_per_atom": -0.438, "band_gap_with_spin_orbit_eV": 2.38, "least_direct_gap_with_spin_orbit_eV": 2.38, "covalent_groups_of_non_metals_per_formula_unit": {"C16H22N2O6": 1, "H2O": 2}, "dimensions_of_bonding": 0, "is_polar": false, "nearest_neighbours_Å": {"H–O": 0.97, "N–H": 1.04, "H–C": 1.08, "C–O": 1.25, "H–Cl": 2.29, "Pt–Cl": 2.3}, "neighbours": {"N": "1 H at 1.04 Å and 3 C (1 at 1.49, 1 at 1.50 and 1 at 1.52 Å)", "H1": "1 O at 0.97 Å, facing 1 Cl at 2.29 Å (O–H···Cl 172°)", "H2": "1 O at 0.99 Å, facing 1 O at 1.73 Å (O–H···O 146°)", "H3, H4, H6, H7, H8, H9, H10, H12 and H13": "1 C at 1.08 to 1.09 Å", "H5": "1 O at 0.98 Å, facing 1 O at 1.81 Å (O–H···O 168°)", "H11": "1 N at 1.04 Å, facing 1 Cl at 2.49 Å (N–H···Cl 134°)", "Pt": "4 Cl (2 at 2.30 and 2 at 2.32 Å) [PtCl₄ square]", "C1": "3 H (1 at 1.08 and 2 at 1.09 Å) and 1 N at 1.49 Å", "C2, C3 and C8": "1 O at 1.25 to 1.36 Å and 2 C at 1.36 to 1.48 Å", "C4": "1 H at 1.08 Å and 2 C at 1.35 and 1.43 Å (C–C–C 121°)", "C5": "1 H at 1.08 Å, 1 O at 1.34 Å and 1 C at 1.35 Å (O–C–C 123°)", "C6 and C7": "2 H at 1.09 Å (109 to 110° apart), 1 N at 1.50 to 1.52 Å and 1 C at 1.48 to 1.52 Å (N–C–C 112 to 113°)", "O1": "1 C at 1.25 Å", "O2": "2 H at 0.97 and 0.98 Å (106° apart)", "O3": "1 H at 0.99 Å and 1 C at 1.33 Å", "O4": "2 C at 1.34 and 1.36 Å (120° apart)", "Cl1": "1 H at 2.29 Å (bonded to another atom) and 1 Pt at 2.32 Å", "Cl2": "1 Pt at 2.30 Å"}, "lowest_mixture_of_other_formulas": [{"formula": "(H3O)Cl·3H2O", "space_group": "P2_1", "share_of_atoms": 0.491, "formation_energy_eV_per_atom": -1.045, "structure_is_by_analogy": true}, {"formula": "C", "share_of_atoms": 0.281}, {"formula": "NH4Cl", "space_group": "P-43m", "share_of_atoms": 0.21, "formation_energy_eV_per_atom": -0.706, "structure_is_from": "the Materials Project"}, {"formula": "Pt", "share_of_atoms": 0.018}], "energy_above_that_mixture_meV_per_atom": 223}, "measured": ["Measured at 150 K: a = 6.478 Å, b = 7.004 Å, c = 13.163 Å, α = 88.81°, β = 87.03° and γ = 71.93° (Fusi et al., Acta Crystallographica E, 2012; COD 2236504). The relaxed volume is 4.1% smaller. In the measured cell, the relaxed fractional coordinates put every atom but H within 0.13 Å of its measured place, and every H within 0.32 Å. A measured place of H is often rough, above all where it was found with X-rays, which hardly see H and put it too near the atom that it is bonded to."], "notes_on_the_results": {"notes": ["DFT reaches this structure both by itself and after a learned potential has taken the relaxation's first steps. No distortion of lower symmetry was looked for, except any that an order of spins or orbitals brings, so the crystal may be unstable against one.", "The strongest bonds, judged by their lengths, form separate C₁₆H₂₂O₆N₂, PtCl₄ and H₂O groups, and the shortest contact between those is H–O at 1.73 Å. That joins two of one kind of part, and not parts of different kinds. Between atoms other than H it is O–O at 2.60 Å.", "No moments survive from a start with parallel spins.", "The band gap is direct, at the zone-boundary point k = (0.5, 0, 0.5). The valence bands are as high at the zone-boundary point k = (0.5, 0, 0), to within 0.01 eV. Here k is in the reciprocal axes of the conventional cell."]}, "run_times": {"relaxation_and_ground_state": ["The learned potential PET-MAD, first guess at the structure, which DFT may not use (57 atoms): 38 s on 4 vCPUs (AMD EPYC).", "r²SCAN+rVV10 single point, 3 runs (57 atoms): from 7 s (12 k-points) to 18 s (18 k-points, spin-polarised) on 16 vCPUs, summing to 39 s.", "r²SCAN+rVV10 relaxation, 4 runs (57 atoms): from 20 s (12 k-points, 6 steps) to 55 s (18 k-points, 14 steps) on 16 vCPUs, summing to 2.1 min.", "r²SCAN+rVV10 single point with band energies, 3 runs (57 atoms, 18 k-points): from 17 s (bands at 46 k-points) to 20 s (bands at 60 k-points) on 16 vCPUs, summing to 57 s.", "r²SCAN+rVV10+SOC single point with band energies, 2 runs (57 atoms, 12 k-points): 19 s (bands at 12 k-points) and 23 s (with a search for the band edges over many further k-points) on 16 vCPUs (AMD EPYC).", "Together these used 73 vCPU-minutes."]}}